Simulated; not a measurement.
{"formula": "RbAg2IrCl6", "space_group": "R-3", "property": "Mössbauer parameters", "of": {"nucleus": "193Ir"}, "method": {"name": "r²SCAN+rVV10", "program": "dft", "known_error": "These runs use's own PAW data, which differ from the ground state's."}, "notes": ["Spin–orbit coupling is left out, which can move the gradients at and beside Ir. In our tests it moved some heavy elements' by next to nothing, and Bi's in Bi₂Se₃ by over half.", "The remaining notes are on the crystal's structure and ground state.", "r²SCAN+rVV10 puts Cu's and Ag's filled d levels too high, so such a compound's gap is typically 1 to 2 eV too narrow, and can close."], "values": {"sites": {"Ir": {"isomer_shift_mm_per_s": -1.93, "quadrupole_splitting_mm_per_s": 0.1, "Vzz_1e21_V_per_m2": 0.66, "asymmetry": 0, "Vzz_axis": "along c"}}}, "structure": {"cell": {"a": 6.661, "c": 21.609}, "sites": [["Rb", "3a", 0, 0, 0], ["Ag", "6c", 0, 0, 0.1753], ["Ir", "3b", 0, 0, 0.5], ["Cl", "18f", 0.0041, 0.2897, 0.563]], "relaxed_in": "r²SCAN+rVV10", "starting_structure": "a calculated one from the Alexandria database"}, "ground_state": {"method": "r²SCAN+rVV10", "program": "dft", "energy_above_hull_meV_per_atom": 37, "magnetic_order": "none"}, "notes_on_the_results": {"notes": ["The parameters are for atoms at rest. Velocities are for the γ ray of 73 keV. The splitting has the sign of eQVzz, for the ground level's tabulated quadrupole moment Q of +751 mb (Stone, IAEA, INDC(NDS)-0833, 2021).", "By Löwdin's projections in the DFT code, Ir's d orbitals hold 7.64 electrons, and dxy + dx²−y² − (dxz + dyz)/2 − dz² is +0.02, with z along the axis of Vzz. These counts move charge from anions to cations, so they compare only between sites with like neighbours, and to about 0.03 electron. A positive imbalance makes Vzz more positive, but uneven p orbitals, which aren't counted, often outweigh it.", "The isomer shift is against Ir metal, from the density at the nucleus by a straight line that is fitted to the measured shifts of 7 sites. So few sites make the known error itself unsure, and five of them are complex ions, which we calculated in salts of our own choice."]}, "run_times": {"this_property": ["r²SCAN+rVV10 single point with electric field gradients (10 atoms, 196 k-points): 36 s on 4 vCPUs (Intel Xeon).", "r²SCAN+rVV10 single point (10 atoms, 196 k-points): 20 s on 16 vCPUs (Intel Xeon).", "Together these used 7.7 vCPU-minutes."]}}